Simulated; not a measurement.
{"formula": "Ra2YMoO6", "space_group": "Immm", "property": "effective masses", "method": {"name": "r²SCAN+U without spin–orbit coupling or phonons, as the bare bands' conductivity masses, averaged over each edge's carriers at 300 K", "program": "The DFT code and BoltzTraP2 26.3.1"}, "notes": ["A carrier's mass is the harmonic mean over directions.", "The distance to the next band is the least at one k-point, among the states within 0.1 eV of the edge.", "The masses are averaged over magnetic domains.", "Spin–orbit coupling on its heavy atoms can change the masses markedly.", "The moments are held in their order, which a real crystal may have lost at 300 K. Another order, even of nearly the same energy, can halve or double a heavy mass.", "These masses can depend strongly on the U, and with the same U two codes differed by a quarter in one of our tests. Real carriers in such a crystal may hop as small polarons, which are left out.", "The remaining notes are on the crystal's structure and ground state.", "Nearly all the compounds of Ra from which the hull is built are copies of like elements' compounds, so a missing competing phase is likelier than usual.", "The gap in r²SCAN+U may be too narrow, but a U on Mo or W can also open a gap in a crystal that is really a metal.", "r²SCAN+U can choose the wrong magnetic order, or give one to a crystal that really has none.", "A U can give moments to a compound with one d electron that really has none, as it does the metal SrVO₃, and VO₂, whose ions really pair.", "With a U, an order of the d orbitals can distort a crystal far more than it really does."], "caution": "Some of these results are doubtful; see the notes after them.", "structure": {"cell": {"a": 5.958, "b": 6.021, "c": 8.546}, "sites": [["Ra", "4i", 0, 0, 0.2508], ["Y", "2b", 0, 0.5, 0.5], ["Mo", "2d", 0.5, 0, 0.5], ["O", "4j", 0.5, 0, 0.2631], ["O", "8n", 0.2306, 0.2648, 0]], "relaxed_in": "r²SCAN+U (U = 2.7 eV on Mo)", "starting_structure": "a guess, made by putting other elements into another crystal's structure, with its cell estimated from like compounds, by learned potentials and a fit to DFT's volumes"}, "values": {"electron_mass_mₑ": 0.92, "electron_masses_by_direction_mₑ": {"along b": 0.61, "along a": 0.69, "along c": 5.1}, "electron_density_of_states_mass_mₑ": 1.2, "effective_density_of_conduction_states_at_300_K_per_cm3": 3.5e+19, "distance_to_the_next_conduction_band_of_its_spin_eV": 0.47, "hole_mass_mₑ": 3.6, "hole_masses_by_direction_mₑ": {"along c": 2.5, "along b": 3.9, "along a": 5.2}, "hole_density_of_states_mass_mₑ": 4.7, "effective_density_of_valence_states_at_300_K_per_cm3": 2.5e+20, "distance_to_the_next_valence_band_of_its_spin_eV": 1.82}, "ground_state": {"method": "r²SCAN+U", "program": "dft", "energy_above_hull_meV_per_atom": 0, "magnetic_order": "antiferromagnetic"}, "notes_on_the_results": {"notes": ["The magnetic cell is twice as large as the crystal's primitive cell. That folds the bands, so the next band can be the same one, brought from another wavevector.", "The remaining notes are on the crystal's structure and ground state.", "The crystal's relaxation began in space group Fm-3m with 10 atoms in the primitive cell, and didn't keep that symmetry."], "on_the_method": {"known_error": "We have no test on magnets or on bands as narrow as its holes', whose masses depend strongly on the functional and the U, and whose real carriers often hop as small polarons."}}, "run_times": {"this_property": ["r²SCAN+U single point with band energies, 5 runs (20 atoms, 200 k-points, spin-polarised): from 93 s (bands at 57 k-points) to 2.8 min (bands at 320 k-points) on 16 vCPUs (Intel Xeon), summing to 12 min.", "BoltzTraP2, band interpolation and Boltzmann transport (20 atoms, 6 bands, 580 irreducible k-points): 5 s on 4 vCPUs (AMD EPYC).", "Together these used 3.2 vCPU-hours."]}}